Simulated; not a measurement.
{"formula": "In3Ga2", "space_group": "P4/mbm", "property": "electric field gradients and quadrupole couplings", "method": {"name": "r²SCAN", "program": "dft", "known_error": "In our tests on 74 crystals, 83 quadrupole couplings of various elements lay typically 10% from the measured ones, and within 25% four times in five, though small ones can be far off."}, "notes": ["The gradients are for atoms at rest. Vzz is the tensor's principal value of largest size. A coupling is the size of eQVzz/h, for the isotope's tabulated quadrupole moment Q (Stone, IAEA, INDC(NDS)-0833, 2021). A site's number counts its element's sites in the structure's order.", "Spin–orbit coupling is left out, which can move the gradients at and beside In. In our tests it moved some heavy elements' by next to nothing, and Bi's in Bi₂Se₃ by over half."], "caution": "Some of these results are doubtful; see the notes after them.", "structure": {"cell": {"a": 7.435, "c": 4.227}, "sites": [["In", "2a", 0, 0, 0], ["In", "4h", 0.1817, 0.6817, 0.5], ["Ga", "4g", 0.3772, 0.8772, 0]], "relaxed_in": "r²SCAN", "starting_structure": "a calculated one from the Alexandria database"}, "values": {"sites": {"In1": {"Vzz_1e21_V_per_m2": 8.03, "asymmetry": 0.0, "isotope": "115In", "quadrupole_coupling_size_MHz": 150, "highest_NQR_line_MHz": 25.0}, "In2": {"Vzz_1e21_V_per_m2": 5.84, "asymmetry": 0.39, "isotope": "115In", "quadrupole_coupling_size_MHz": 109, "highest_NQR_line_MHz": 17.9}, "Ga": {"Vzz_1e21_V_per_m2": -3.37, "asymmetry": 0.17, "Vzz_axis": "at right angles to c (towards a neighbouring Ga)", "isotope": "69Ga", "quadrupole_coupling_size_MHz": 13.9, "highest_NQR_line_MHz": 6.99}}}, "ground_state": {"method": "r²SCAN", "program": "dft", "energy_above_hull_meV_per_atom": 66, "magnetic_order": "none"}, "notes_on_the_results": {"notes": ["By Löwdin's projections, Ga's p orbital along the axis of Vzz holds 0.70 electrons, and the two across it 0.66 each on average. These counts move charge from anions to cations, so they compare only between sites with like neighbours, and to about 0.03 electron. In our tests an imbalance of under 0.2 electron followed the gradient poorly.", "At In1 and In2, a coarser mesh of k-points may change the gradient by up to a quarter, or by 0.04 × 10²¹ V/m² where it is small.", "The remaining notes are on the crystal's structure and ground state.", "Another structure of this formula, one from Alexandria in space group C2/c, lies 10 meV per atom below the crystal."]}, "run_times": {"this_property": ["r²SCAN single point with electric field gradients (10 atoms, 1,664 k-points): 19 s on 16 vCPUs (AMD EPYC).", "r²SCAN single point with electric field gradients (10 atoms, 784 k-points): 19 s on 4 vCPUs (AMD EPYC).", "r²SCAN single point (10 atoms, 384 k-points): 34 s on 4 vCPUs (Intel Xeon).", "Together these used 8.6 vCPU-minutes."]}}